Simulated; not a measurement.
{"formula": "PbSnTe2", "space_group": "P4/mmm", "property": "band gap under pressure", "method": {"name": "r²SCAN+rVV10, from cells of slightly less and more volume with the shape and atoms relaxed, at 0 K", "program": "dft", "known_error": "In our tests of r²SCAN on nine mostly stiff crystals without moments, the gap's dE/d ln V was on average 1.0 eV from the measured one and its dE/dP 7 meV per GPa, though a soft crystal's error per GPa can be many times that."}, "notes": ["The remaining notes are on the crystal's structure and ground state.", "Without spin–orbit coupling, the gap in r²SCAN+rVV10 of a compound of Pb, Bi or Po can be far wider than the real one, as it is in PbTe and Bi₂Te₃.", "With spin–orbit coupling a gap in r²SCAN+rVV10 is usually too narrow, so it needn't be nearer the real one than the gap without."], "caution": "Some of these results are doubtful; see the notes after them.", "values": {"gap_slope_with_pressure_meV_per_GPa": -69.7, "gap_slope_with_log_volume_eV": 3.19, "least_direct_gap_slope_with_log_volume_eV": 3.19, "hydrostatic_bulk_modulus_GPa": 45.8}, "structure": {"cell": {"a": 4.537, "c": 6.414}, "sites": [["Pb", "1a", 0, 0, 0], ["Sn", "1d", 0.5, 0.5, 0.5], ["Te", "1b", 0, 0, 0.5], ["Te", "1c", 0.5, 0.5, 0]], "relaxed_in": "r²SCAN+rVV10", "starting_structure": "an ordered model of a disordered alloy, made by putting other elements into a structure from the Materials Project or the Crystallography Open Database and relaxing it with the learned potential PET-OMat"}, "ground_state": {"method": "r²SCAN+rVV10", "program": "dft", "energy_above_hull_meV_per_atom": 8, "band_gap_eV": 0.13, "band_gap_with_spin_orbit_eV": 0.0, "magnetic_order": "none"}, "notes_on_the_results": {"notes": ["With 1% less and more volume (steps of 0.01 in ln V), and the shape and atoms relaxed, the pressure changes by +0.47 and −0.45 GPa, which is a bulk modulus of 45.8 GPa. Each 1% of volume changes a by 0.33% and c by 0.34%.", "The r²SCAN+rVV10 gap changes by −32 meV when squeezed and by +32 meV when stretched, so dE/d ln V is 3.19 eV and dE/dP is −69.7 meV per GPa.", "The gap stays direct, so the least direct gap has nearly the same slope.", "Spin–orbit coupling closes the gap in r²SCAN+rVV10, so these values, which leave it out, may be far off."]}, "run_times": {"this_property": ["r²SCAN+rVV10 relaxation in a fixed cell, 5 runs (4 atoms, 256 k-points, 1 step): 7 to 9 s each on 4 vCPUs (Intel Xeon), summing to 40 s.", "r²SCAN+rVV10 single point with band energies, 2 runs (4 atoms, 245 k-points): 11 s (bands at 100 k-points) and 12 s (bands at 108 k-points) on 4 vCPUs (AMD EPYC).", "Together these used 4.2 vCPU-minutes."]}}